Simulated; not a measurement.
{"formula": "AgZrTeO6", "space_group": "C2/c", "property": "electric field gradients and quadrupole couplings", "method": {"name": "r²SCAN", "program": "dft", "known_error": "In our tests on 74 crystals, none a known magnet or with a U, 83 quadrupole couplings lay typically 10% from the measured ones, but small ones can be far off, and in four salts with nearly degenerate d orbitals Fe's Mössbauer splittings were mostly 1.6 to 3 times too large."}, "notes": ["The gradients are for atoms at rest. Vzz is the tensor's principal value of largest size. A coupling is the size of eQVzz/h, for the isotope's tabulated quadrupole moment Q (Stone, IAEA, INDC(NDS)-0833, 2021). A site's number counts its element's sites in the structure's order.", "Spin–orbit coupling is left out, which can move the gradients at and beside Te. In our tests it moved some heavy elements' by next to nothing, and Bi's in Bi₂Se₃ by over half.", "The gradients are those of the magnetic state, whose order, uneven filling of the orbitals or slight distortion can give a site a gradient or an asymmetry that the structure's symmetry forbids. Where it makes a site's atoms differ, the largest is given. An NQR line leaves out the hyperfine field of that order, which would split it.", "The remaining notes are on the crystal's structure and ground state.", "r²SCAN can choose the wrong magnetic order, or give one to a crystal that really has none."], "caution": "Some of these results are doubtful; see the notes after them.", "structure": {"cell": {"a": 5.179, "b": 9.849, "c": 9.486, "beta": 91.47}, "sites": [["Ag", "4a", 0, 0, 0], ["Zr", "4e", 0, 0.2993, 0.25], ["Te", "4e", 0, 0.6226, 0.25], ["O", "8f", 0.1525, 0.4736, 0.3567], ["O", "8f", 0.1775, 0.2444, 0.86], ["O", "8f", 0.1983, 0.1405, 0.3674]], "relaxed_in": "r²SCAN", "starting_structure": "a calculated one from the Alexandria database"}, "values": {"sites": {"Ag": {"Vzz_1e21_V_per_m2": -6.63, "asymmetry": 0.59}, "Zr": {"Vzz_1e21_V_per_m2": 14.0, "asymmetry": 0.48, "isotope": "91Zr", "quadrupole_coupling_size_MHz": 59.6, "highest_NQR_line_MHz": 17.2}, "Te": {"Vzz_1e21_V_per_m2": 5.62, "asymmetry": 0.07}, "O1": {"Vzz_1e21_V_per_m2": 9.92, "asymmetry": 0.75, "Vzz_axis": "towards a neighbouring Te", "isotope": "17O", "quadrupole_coupling_size_MHz": 6.14, "highest_NQR_line_MHz": 1.69}, "O2": {"Vzz_1e21_V_per_m2": 10.4, "asymmetry": 0.19, "Vzz_axis": "towards a neighbouring Te", "isotope": "17O", "quadrupole_coupling_size_MHz": 6.45, "highest_NQR_line_MHz": 1.92}, "O3": {"Vzz_1e21_V_per_m2": 10.3, "asymmetry": 0.88, "Vzz_axis": "towards a neighbouring Te", "isotope": "17O", "quadrupole_coupling_size_MHz": 6.36, "highest_NQR_line_MHz": 1.72}}}, "ground_state": {"method": "r²SCAN", "program": "dft", "energy_above_hull_meV_per_atom": 87, "magnetic_order": "antiferromagnetic"}, "notes_on_the_results": {"notes": ["By Löwdin's projections, O1's p orbital along the axis of Vzz holds 1.52 electrons, and the two across it 1.76 each on average; O2's p orbital along the axis of Vzz holds 1.50 electrons, and the two across it 1.75 each on average; O3's p orbital along the axis of Vzz holds 1.52 electrons, and the two across it 1.76 each on average. These counts move charge from anions to cations, so they compare only between sites with like neighbours, and to about 0.03 electron. In our tests such counts followed large changes of a gradient, but not always those of about 10%.", "Where the asymmetry is near 1, Vzz's sign and axis say little.", "The remaining notes are on the crystal's structure and ground state.", "The crystal's relaxation began in space group P-31c with 18 atoms in the primitive cell, and didn't keep that symmetry.", "Against the structure on which the magnetic orders were first compared, the lowest one's relaxation strains the crystal by up to 5.1% and shifts atoms by up to 0.53 Å.", "Without a U, the gap in r²SCAN of a compound with moments on an open d shell can be several times too narrow."]}, "run_times": {"this_property": ["r²SCAN single point with electric field gradients (36 atoms, 384 k-points, spin-polarised): 1.8 min on 16 vCPUs (AMD EPYC).", "r²SCAN single point (36 atoms, 384 k-points, spin-polarised): 2.7 min on 16 vCPUs (AMD EPYC).", "Together these used 72 vCPU-minutes."]}}